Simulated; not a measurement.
{"formula": "La2SiBC", "space_group": "P2_1/m", "property": "electric field gradients and quadrupole couplings", "method": {"name": "r²SCAN", "program": "dft", "known_error": "In our tests on 74 crystals, 83 quadrupole couplings of various elements lay typically 10% from the measured ones, and within 25% four times in five, though small ones can be far off."}, "notes": ["The gradients are for atoms at rest. Vzz is the tensor's principal value of largest size. A coupling is the size of eQVzz/h, for the isotope's tabulated quadrupole moment Q (Stone, IAEA, INDC(NDS)-0833, 2021). A site's number counts its element's sites in the structure's order."], "caution": "Some of these results are doubtful; see the notes after them.", "values": {"sites": {"La1": {"Vzz_1e21_V_per_m2": 8.6, "asymmetry": 0.32, "isotope": "139La", "quadrupole_coupling_size_MHz": 42.9, "highest_NQR_line_MHz": 9.09}, "La2": {"Vzz_1e21_V_per_m2": -6.1, "asymmetry": 0.67, "isotope": "139La", "quadrupole_coupling_size_MHz": 30.4, "highest_NQR_line_MHz": 6.2}, "Si": {"Vzz_1e21_V_per_m2": 2.97, "asymmetry": 0.75}, "B": {"Vzz_1e21_V_per_m2": -1.58, "asymmetry": 0.22, "Vzz_axis": "towards a neighbouring C", "isotope": "11B", "quadrupole_coupling_size_MHz": 1.55, "highest_NQR_line_MHz": 0.782}, "C": {"Vzz_1e21_V_per_m2": -1.77, "asymmetry": 0.74}}}, "structure": {"cell": {"a": 6.468, "b": 3.751, "c": 8.682, "beta": 109.19}, "sites": [["La", "2e", 0.2184, 0.25, 0.3974], ["La", "2e", 0.2234, 0.25, 0.9617], ["Si", "2e", 0.6369, 0.25, 0.2905], ["B", "2e", 0.5592, 0.25, 0.7586], ["C", "2e", 0.8083, 0.25, 0.8258]], "relaxed_in": "r²SCAN", "starting_structure": "a calculated one from the Alexandria database"}, "ground_state": {"method": "r²SCAN", "program": "dft", "energy_above_hull_meV_per_atom": 67, "magnetic_order": "none"}, "notes_on_the_results": {"notes": ["By Löwdin's projections, B's p orbital along the axis of Vzz holds 0.89 electrons, and the two across it 0.80 each on average. These counts move charge from anions to cations, so they compare only between sites with like neighbours, and to about 0.03 electron. In our tests an imbalance of under 0.2 electron followed the gradient poorly.", "At La1, La2, Si and C, a coarser mesh of k-points may change the gradient by up to a quarter, or by 0.04 × 10²¹ V/m² where it is small."]}, "run_times": {"this_property": ["r²SCAN single point with electric field gradients, 2 runs (10 atoms): 9 s (968 k-points) and 20 s (1,936 k-points) on 16 vCPUs (AMD EPYC).", "r²SCAN single point (10 atoms, 432 k-points): 16 s on 16 vCPUs (Intel Xeon).", "Together these used 12 vCPU-minutes."]}}